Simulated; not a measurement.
{"formula": "NbVCo2", "space_group": "P4/mmm", "property": "magnetocrystalline anisotropy and orbital moments", "method": {"name": "r²SCAN with spin–orbit coupling, in the projected form, by second variation, summed by tetrahedra", "program": "dft", "known_error": "On 20 ferromagnetic metals in our tests, given their measured structures and orders, it had the measured easy direction for 16 and the anisotropy constant within a factor of two for 10, but another order can reverse its sign. r²SCAN has no unique form for spins that can tilt. On 60 random magnets with small cells, in the DFT code but with smearing, older PAW data and coarser k-meshes, the spin–orbit part in its multicollinear form, which we trust less, differed from the projected form's by a median of 21%, and had the other sign for 6. In the projected form, second variation came within 10% of self-consistent runs for 56 of the 58 of those that had both."}, "notes": ["The anisotropy is for 0 K, and includes the dipolar energy. We haven't tested the orbital moments against measurements.", "The remaining notes are on the crystal's structure and ground state.", "r²SCAN puts the magnetic metals Cr, Fe and Co too low in energy beside many of their compounds, so one that has been made can seem unstable, most of all where that element is among its competing phases.", "r²SCAN can give a metal moments that are too large, or that the real one lacks, and can choose the wrong order."], "caution": "The crystal's structure or ground state is in some doubt; see the notes after the results.", "values": {"anisotropy_constant_MJ_per_m3": -0.051, "anisotropy_energy_meV_per_magnetic_atom": -0.0056, "easy_plane_at_right_angles_to": "c", "direction_is_clear_of_the_k_point_error": true, "field_that_turns_it_out_of_the_plane_T": 0.15, "spin_magnetisation_T": 0.84, "orbital_moments_μB": {"spins along c": {"Nb": -0.005, "V": 0.005, "Co": 0.054}, "spins along a": {"Nb": -0.005, "V": 0.003, "Co": 0.055}}}, "structure": {"cell": {"a": 2.978, "c": 6.021}, "sites": [["Nb", "1a", 0, 0, 0], ["V", "1b", 0, 0, 0.5], ["Co", "2h", 0.5, 0.5, 0.2682]], "relaxed_in": "r²SCAN", "starting_structure": "a calculated one from the Alexandria database"}, "ground_state": {"method": "r²SCAN", "program": "dft", "energy_above_hull_meV_per_atom": 26, "magnetic_order": "ferromagnetic", "kind_of_order_is_decided_in_this_method": false}, "notes_on_the_results": {"notes": ["Spin–orbit coupling is added to the collinear state by second variation. In r²SCAN the spin moments within atomic spheres are Nb 0.20, V 0.52, Co 1.62 μB. The magnetic atoms are taken to be those of V and Co.", "The spins lie in the plane at right angles to c. Along c they cost 0.0056 meV per magnetic atom more, so K = −0.051 MJ/m³, to within about 0.012 from the k-points and how they are summed.", "In meV per magnetic atom, the energy along a less that along c is made of −0.0055 from spin–orbit coupling in second variation with smearing, +0.0007 from removing the smearing and −0.0008 from the dipolar fields between the atoms (without a sample's shape). Half the change in each element's spin–orbit energy is Nb −0.0047, V −0.0023, Co +0.0018. That splits what two elements cause together equally between them, and would add up to the first part if second order were exact.", "Orbital moments are means over a site's atoms, projected on orthogonalised (Löwdin) atomic orbitals, in second variation, and positive where parallel to the atom's spin.", "As a magnet it has no easy axis, and so no magnetic hardness.", "The dipolar part is summed over the spin density of the run without spin–orbit coupling. It leaves out each atom's field on itself, taking an atom to be all the points that lie nearest to it. With touching spheres as the atoms, it would be −0.0007 meV per magnetic atom, in place of −0.0008.", "In its projected form, r²SCAN sees the spin density only along the direction that is being tested, so a tilt of the spins away from that direction has no exchange field.", "The finest k-mesh has 8,112 points. The directions' energies are summed on it by tetrahedra, which have no smearing but converge more slowly with the k-mesh. The density, the spin and orbital moments and the elements' shares have a Gaussian smearing of 0.1 eV. The PAW data and the cutoff, of 561 eV, are the defaults of the DFT code.", "The remaining notes are on the crystal's structure and ground state.", "The magnetic order is undecided, since the lowest states are too close to rank with confidence."]}, "run_times": {"this_property": ["r²SCAN single point (4 atoms, 1,014 k-points, spin-polarised): 11 s on 4 vCPUs (Intel Xeon).", "NumPy and SciPy, dipolar sum over the spin density: 1 s on 4 vCPUs (Intel Xeon).", "r²SCAN single point with force-theorem magnetic anisotropy, continued from the converged state (4 atoms, 1,014 k-points, 8,112-point k-mesh for the non-self-consistent bands, spin-polarised): 96 s on 4 vCPUs (Intel Xeon).", "Together these used 7.2 vCPU-minutes."]}}